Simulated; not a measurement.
{"formula": "PbO", "space_group": "Pbcm", "property": "vacancy", "of": {"defect": "O vacancy", "charge": 0}, "method": {"name": "r²SCAN+rVV10 supercell, relaxed in a fixed cell", "program": "dft", "known_error": "In 25 pure metals the vacancy's energy was 0.3 eV from the measured one on average and up to 1.1 eV off, and O's in twelve oxides 0.8 eV and up to 1.9; no alloy or metallic compound was checked, and of magnetic compounds only two oxides, whose O vacancies were 0.3 and 0.9 eV too high."}, "notes": ["It is in a supercell of 64 atoms that repeats every 11.1 Å.", "In the compound the chemical potential of O is at most its element's, and wherever it is lower, the vacancy costs less by as much.", "Only the neutral defect was calculated, though in a crystal with a gap a charged one may cost less.", "The values leave out spin–orbit coupling.", "The remaining notes are on the crystal's structure and ground state.", "The crystal's relaxation began in space group Pca2_1 with 8 atoms in the primitive cell, and ended within 0.03 Å of the higher symmetry of space group Pbcm.", "The gap in r²SCAN+rVV10 is typically 20 to 30% too narrow, by our tests.", "With spin–orbit coupling a gap in r²SCAN+rVV10 is usually too narrow, so it needn't be nearer the real one than the gap without."], "structure": {"cell": {"a": 5.93, "b": 5.508, "c": 4.706}, "sites": [["Pb", "4d", 0.2298, 0.0109, 0.25], ["O", "4d", 0.1329, 0.407, 0.25]], "relaxed_in": "r²SCAN+rVV10", "starting_structure": "a calculated one from the Materials Project"}, "values": {"formation_energy_with_its_atom_put_in_its_element_eV": 3.6, "the_same_with_no_atom_moved_eV": 3.84, "element_as": "O₂ molecules", "change_of_net_moment_muB": 0.0}, "ground_state": {"method": "r²SCAN+rVV10", "program": "dft", "energy_above_hull_meV_per_atom": 0, "magnetic_order": "none"}, "notes_on_the_results": {"notes": ["Relaxing moves the nearest atoms: 4 Pb by between 0.30 Å inwards and 0.13 Å outwards. The only distance that shortens by 0.4 Å or more, to under 3.6 Å, is Pb–Pb, from 3.87 to 3.39 Å.", "The crystal's gap in r²SCAN+rVV10 is 2.43 eV, and the vacancy leaves 2.0 electrons in it, about 1.3 eV above the valence band.", "A learned potential (PET-OMat) gave DFT its first guess. It also pushed the atoms around this vacancy to look for other minima, and the lowest that it reached in that way led DFT to the same energy as another starting structure. From the undistorted crystal, DFT reached the same energy."]}, "run_times": {"this_property": ["The learned potential PET-OMat, relaxations of a supercell with a vacancy (63 atoms, 1 defect position): 26 s on 16 vCPUs (Intel Xeon).", "r²SCAN+rVV10 relaxation in a fixed cell, 4 runs (4 k-points): from 24 s (63 atoms, 5 steps) to 37 s (63 atoms, 10 steps) on 16 vCPUs (AMD EPYC), summing to 2.0 min.", "r²SCAN+rVV10 single point, 8 runs (63 atoms): from 19 s (4 k-points) to 44 s (4 k-points, spin-polarised) on 16 vCPUs (AMD EPYC), summing to 4.4 min.", "r²SCAN+rVV10 single point, 2 runs (8 atoms): 9 s (32 k-points) and 13 s (128 k-points) on 4 vCPUs (AMD EPYC).", "Together these used 1.8 vCPU-hours.", "Its runs, timed or not, include those on the perfect crystal, but not any shared ones behind its element's energy."]}}